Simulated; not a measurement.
{"material": "amorphous SiO₂/largely crystalline HfO₂ with an oxide layer of 50% Nd and 50% U, at 3.6×10¹⁴ cations/cm²", "family": "thinner and thicker dipole layers between amorphous silica and largely crystalline hafnia", "design": {"dopant": "U", "codopant": "Nd", "share": 50, "cations": 4}, "added_cations_1e14_per_cm2": {"Nd": 1.81, "U": 1.81}, "method": "Learned potentials made this structure. NEP89 quenched the two films, and PET-MAD relaxed them, and then, with every mass set to 25 u, melted the middle of the stack at 5000 K, held it at 3200 K for 4.5 ps, cooled it to 1400 K in 9 ps and then to 100 K, and relaxed it. r²SCAN in our DFT code at 500 eV (PAW, Γ point, dipole correction) then relaxed it for up to 12 steps, towards 0.12 eV/Å. Atoms tagged 0 stayed where the potentials put them, and those tagged 2 moved as one body. The undoped stacks' and crystalline oxides' values were calculated beforehand in our DFT code, with the same PAW files. A threshold shift is the vacuum step of a blank, which is the same stack with a layer of HfO₂, less this stack's. The learned potential is poor for open 4f shells, so it melted La in place of Nd, and only the DFT relaxation tells the two apart. There Nd is trivalent, with its 4f electrons held in the core, so their levels are left out of the gap. The blank's layer has as many cations as this one. What HSE06 adds to the blank is taken from a blank with eight. No cell was tested for whether bonds still join the silica to the hafnia.", "check_against_measurements": "At this dose the method failed its check. With La, Al and Y, mean shifts from the blank were 0.165 V off, where predicting no shift gives 0.166, though the three came out in the measured order. From the stack with no layer, which wasn't the check's zero, they were 0.05 V off. The measured values were interpolated or scaled from other doses, and the other elements and quantities are unchecked at this one. No measured shift was compared for Nd. No measured shift was compared for U.", "limits": "There is no silicon channel, gate metal or fixed charge, and the layer was put at the interface by hand. The potentials have no explicit long-range electrostatics. PET-MAD's energies favour large dipoles more than r²SCAN's do, so it probably exaggerates differences between layers. The slab's free faces can set its gap. The melt's height is fixed by an assumed volume for each oxide, which the added thickness mostly repeats.", "note": "This is one small glass. Its step scatters from glass to glass by 0.6 to 1.2 V, depending on the layer, so only the mean of many is a prediction. A state's shares are as our DFT code divides it among the atoms, and another division would give other shares.", "caution": "Some of these results are doubtful; see the notes after them.", "zero_of_the_shifts": "The blank only adds HfO₂ to HfO₂, which should shift nothing, yet its vacuum step lies 0.21 ± 0.05 V from that of the stack with no layer, for an unknown cause. So the zero of these shifts is unsure by about that much, and those from the blank were mostly more negative than the measured ones.", "threshold_shift_of_all_cells_V": {"mean": -0.228, "standard_error": 0.063, "cells": 125, "mean_from_the_stack_with_no_layer": -0.016}, "r2SCAN": {"vacuum_step_hafnia_less_silica_eV": -0.165, "slab_gap_eV": 0.878, "highest_filled_state_shares": {"Si": 0.0, "O": 0.95, "Hf": 0.05, "U": 0.0, "Nd": 0.0}, "lowest_empty_state_shares": {"Si": 0.0, "O": 0.1, "Hf": 0.0, "U": 0.89, "Nd": 0.0}, "threshold_shift_V": -0.996, "largest_force_left_eV_per_angstrom": 0.321, "dopants": {"Nd": {"effective_coordination_number": 6.24, "oxygen_bond_angstrom": 2.408, "share_of_its_oxygens_on_Si": 0.64, "share_of_its_oxygens_on_Hf": 0.55}, "U": {"effective_coordination_number": 4.74, "oxygen_bond_angstrom": 2.039, "share_of_its_oxygens_on_Si": 0.55, "share_of_its_oxygens_on_Hf": 0.45}}, "Si_O_Si_bridges": 38, "oxygens_on_one_Si": 20, "O_O_bonds": 0}, "structure_from_the_learned_potentials": {"cell_angstrom": [10.5, 10.5, 28.0], "elements": "Si Si O O Si O O Si O Si Si Si O O O O Si Si O O O O Si O O O O O Si O Si O O O O O Si O Si O Si O O O O O O O O O Si O Si Si Si Si O Si O O O O O Si Si O O O O O O Si O Hf O Hf O O O O O O O O O Hf O Hf Hf O O O O O O Hf Hf O Hf Hf O O O O O O Hf Hf O Hf Hf Hf O O Hf O Hf O O Hf O Hf O O Hf Hf O Hf O O O O O O Hf O O O O Hf O Hf O O O U O U O O Nd Nd O O O O O", "tags": "0110000100011010001011010101101001010110101110000001011100011110110101012221211111212112122112121111211222211121222122222222121122211122112211111111111111111", "positions_angstrom": [[4.136, 7.156, 6.304], [10.051, 9.608, 15.325], [3.768, 1.717, 16.657], [8.192, 3.64, 8.622], [0.783, 10.255, 5.956], [3.46, 0.611, 8.988], [5.888, 6.121, 8.523], [2.576, 7.542, 10.576], [10.328, 5.417, 7.901], [1.398, 2.364, 6.45], [1.23, 7.497, 5.875], [0.526, 4.554, 15.706], [0.108, 8.281, 14.576], [1.045, 3.868, 6.026], [2.51, 3.21, 10.09], [9.166, 0.664, 8.821], [3.33, 0.616, 7.381], [4.938, 7.411, 8.92], [4.015, 4.982, 11.141], [4.761, 0.127, 6.842], [5.318, 0.435, 14.75], [5.042, 9.188, 12.878], [5.347, 4.935, 7.501], [2.214, 9.092, 10.362], [4.253, 4.158, 8.41], [8.122, 5.063, 16.308], [7.31, 9.97, 7.057], [7.652, 7.624, 11.553], [8.934, 6.747, 11.061], [4.71, 5.647, 6.185], [8.541, 3.61, 10.262], [0.608, 2.029, 7.831], [0.932, 1.259, 5.321], [1.029, 0.812, 10.09], [3.703, 7.352, 7.863], [1.535, 6.62, 9.729], [5.804, 9.42, 7.125], [5.092, 2.722, 10.514], [9.867, 6.947, 13.962], [8.168, 1.87, 6.676], [10.425, 1.603, 9.213], [9.794, 10.191, 6.552], [10.41, 9.503, 16.979], [4.632, 9.643, 16.747], [5.202, 4.337, 16.484], [0.265, 6.257, 5.432], [1.03, 7.616, 7.505], [5.348, 8.243, 6.057], [2.071, 10.156, 6.974], [5.714, 8.797, 8.629], [7.937, 3.423, 7.049], [10.077, 2.891, 10.155], [8.584, 0.428, 7.299], [2.532, 0.156, 10.236], [4.047, 3.792, 9.991], [3.104, 5.54, 12.394], [6.418, 3.913, 6.872], [10.377, 4.962, 6.339], [2.784, 7.264, 5.447], [4.193, 7.442, 10.315], [9.979, 6.895, 12.329], [8.699, 5.164, 10.755], [0.249, 1.675, 12.588], [0.256, 6.779, 8.67], [0.909, 10.438, 17.991], [2.627, 10.442, 14.906], [2.973, 2.084, 6.751], [9.565, 7.331, 9.631], [0.846, 8.879, 5.105], [2.548, 7.053, 12.123], [8.918, 4.305, 6.094], [5.037, 0.681, 16.338], [3.433, 0.15, 22.831], [10.052, 7.148, 21.368], [5.919, 1.899, 21.067], [1.437, 5.268, 18.923], [5.916, 5.398, 21.075], [4.678, 7.223, 19.29], [8.044, 8.282, 17.084], [7.714, 3.27, 18.218], [7.363, 0.112, 12.472], [4.891, 0.679, 19.19], [0.667, 8.896, 21.075], [3.947, 5.554, 13.76], [0.665, 5.399, 21.081], [3.68, 5.644, 15.744], [2.366, 9.857, 18.336], [2.14, 1.899, 22.459], [4.036, 9.135, 14.79], [8.681, 3.647, 22.836], [8.642, 1.904, 20.872], [8.535, 9.866, 14.752], [7.021, 6.027, 18.372], [3.395, 1.905, 20.875], [10.321, 10.424, 19.198], [10.052, 3.648, 21.364], [3.246, 1.877, 18.701], [0.001, 3.07, 15.306], [1.882, 1.728, 15.402], [6.741, 1.624, 19.059], [5.917, 8.897, 21.072], [5.99, 7.986, 14.812], [10.203, 4.006, 19.337], [3.393, 8.896, 20.879], [3.43, 3.648, 22.834], [8.639, 5.397, 20.879], [2.138, 5.397, 22.464], [3.296, 7.997, 18.028], [6.316, 1.49, 16.981], [7.105, 6.875, 16.239], [2.138, 8.897, 22.463], [8.907, 8.934, 18.717], [8.681, 0.151, 22.826], [8.68, 7.148, 22.838], [7.388, 8.896, 22.46], [7.621, 10.437, 18.94], [10.056, 0.148, 21.359], [6.24, 3.647, 22.885], [3.39, 5.397, 20.878], [7.389, 1.899, 22.456], [3.43, 7.147, 22.832], [4.805, 0.149, 21.361], [6.242, 0.15, 22.885], [0.99, 3.646, 22.891], [5.143, 5.405, 18.52], [7.387, 5.397, 22.462], [5.177, 6.741, 16.81], [6.899, 3.434, 16.279], [0.992, 0.149, 22.886], [0.99, 7.15, 22.895], [6.239, 7.149, 22.888], [6.973, 2.83, 14.413], [2.732, 2.418, 13.668], [3.181, 5.669, 17.773], [4.802, 3.648, 21.36], [8.642, 8.894, 20.877], [4.983, 3.425, 19.194], [1.758, 7.266, 18.951], [0.668, 1.9, 21.072], [4.802, 7.146, 21.362], [3.031, 7.621, 15.838], [8.839, 5.128, 18.435], [9.59, 7.006, 19.17], [2.325, 3.524, 18.991], [0.205, 0.548, 15.009], [6.981, 8.839, 13.264], [1.331, 1.424, 17.483], [1.725, 2.6, 11.878], [3.111, 0.845, 11.564], [8.284, 7.084, 14.358], [5.636, 1.803, 12.429], [8.873, 1.675, 13.846], [0.079, 5.654, 14.598], [1.771, 4.598, 12.423], [2.144, 4.28, 15.708], [0.186, 5.193, 17.197], [7.76, 2.766, 11.377]]}, "structure_after_r2SCAN": {"cell_angstrom": [10.5, 10.5, 28.0], "elements": "Si Si O O Si O O Si O Si Si Si O O O O Si Si O O O O Si O O O O O Si O Si O O O O O Si O Si O Si O O O O O O O O O Si O Si Si Si Si O Si O O O O O Si Si O O O O O O Si O Hf O Hf O O O O O O O O O Hf O Hf Hf O O O O O O Hf Hf O Hf Hf O O O O O O Hf Hf O Hf Hf Hf O O Hf O Hf O O Hf O Hf O O Hf Hf O Hf O O O O O O Hf O O O O Hf O Hf O O O U O U O O Nd Nd O O O O O", "tags": "0110000100011010001011010101101001010110101110000001011100011110110101012221211111212112122112121111211222211121222122222222121122211122112211111111111111111", "positions_angstrom": [[4.136, 7.156, 6.304], [9.46, 9.332, 15.036], [3.164, 1.386, 16.292], [8.192, 3.64, 8.622], [0.783, 10.255, 5.956], [3.46, 0.611, 8.988], [5.888, 6.121, 8.523], [2.544, 7.545, 10.535], [10.328, 5.417, 7.901], [1.398, 2.364, 6.45], [1.23, 7.497, 5.875], [-0.128, 4.228, 15.39], [-0.44, 7.951, 14.468], [1.045, 3.868, 6.026], [2.518, 3.168, 10.068], [9.166, 0.664, 8.821], [3.33, 0.616, 7.381], [4.938, 7.411, 8.92], [3.905, 5.091, 10.976], [4.761, 0.127, 6.842], [4.783, 0.076, 14.497], [4.615, 9.03, 12.552], [5.347, 4.935, 7.501], [2.105, 9.059, 10.236], [4.253, 4.158, 8.41], [7.538, 4.759, 15.951], [7.31, 9.97, 7.057], [7.358, 7.594, 11.223], [8.698, 6.768, 10.851], [4.71, 5.647, 6.185], [8.567, 3.604, 10.236], [0.608, 2.029, 7.831], [0.932, 1.259, 5.321], [0.966, 0.801, 10.096], [3.703, 7.352, 7.863], [1.499, 6.586, 9.741], [5.804, 9.42, 7.125], [5.035, 2.758, 10.662], [9.346, 6.697, 13.727], [8.168, 1.87, 6.676], [10.406, 1.618, 9.188], [9.794, 10.191, 6.552], [9.775, 9.258, 16.67], [3.966, 9.304, 16.416], [4.672, 4.02, 16.129], [0.265, 6.257, 5.432], [1.03, 7.616, 7.505], [5.348, 8.243, 6.057], [2.071, 10.156, 6.974], [5.714, 8.797, 8.629], [7.937, 3.423, 7.049], [10.15, 2.937, 10.115], [8.584, 0.428, 7.299], [2.466, 0.106, 10.164], [4.063, 3.793, 9.993], [3.029, 5.543, 12.275], [6.418, 3.913, 6.872], [10.377, 4.962, 6.339], [2.784, 7.264, 5.447], [4.16, 7.5, 10.295], [9.671, 6.894, 12.154], [8.528, 5.168, 10.631], [0.344, 1.849, 12.924], [0.256, 6.779, 8.67], [0.291, 10.194, 17.642], [2.11, 10.204, 14.41], [2.973, 2.084, 6.751], [9.49, 7.346, 9.508], [0.846, 8.879, 5.105], [2.501, 7.098, 12.105], [8.918, 4.305, 6.094], [4.432, 0.34, 16.068], [2.79, -0.201, 22.464], [9.41, 6.797, 21.001], [5.276, 1.547, 20.701], [0.843, 4.925, 18.613], [5.274, 5.046, 20.708], [4.062, 6.884, 18.932], [7.486, 7.926, 16.721], [7.106, 2.959, 17.899], [6.878, -0.054, 12.214], [4.298, 0.331, 18.819], [0.025, 8.545, 20.709], [3.86, 5.435, 13.62], [0.022, 5.048, 20.714], [3.071, 5.291, 15.487], [1.747, 9.61, 17.995], [1.497, 1.548, 22.093], [3.443, 8.795, 14.449], [8.039, 3.296, 22.47], [7.999, 1.552, 20.505], [7.966, 9.574, 14.409], [6.42, 5.713, 17.991], [2.752, 1.554, 20.509], [9.72, 10.155, 18.858], [9.41, 3.297, 20.998], [2.675, 1.559, 18.353], [-0.763, 2.778, 15.077], [1.298, 1.448, 14.981], [6.168, 1.285, 18.741], [5.275, 8.546, 20.706], [5.464, 7.807, 14.507], [9.586, 3.677, 18.965], [2.751, 8.545, 20.512], [2.788, 3.296, 22.467], [7.997, 5.046, 20.513], [1.496, 5.046, 22.098], [2.7, 7.723, 17.704], [5.701, 1.171, 16.686], [6.489, 6.542, 15.909], [1.496, 8.545, 22.096], [8.322, 8.616, 18.36], [8.039, -0.2, 22.46], [8.037, 6.797, 22.471], [6.745, 8.545, 22.094], [7.032, 10.098, 18.56], [9.413, -0.203, 20.992], [5.597, 3.296, 22.519], [2.747, 5.046, 20.511], [6.747, 1.548, 22.09], [2.787, 6.796, 22.466], [4.163, -0.202, 20.995], [5.6, -0.201, 22.519], [0.347, 3.295, 22.525], [4.563, 5.067, 18.191], [6.745, 5.046, 22.096], [4.555, 6.442, 16.476], [6.368, 3.09, 15.97], [0.35, -0.202, 22.519], [0.347, 6.799, 22.529], [5.597, 6.797, 22.522], [6.536, 2.366, 14.141], [2.812, 2.368, 13.441], [2.605, 5.269, 17.457], [4.159, 3.296, 20.994], [7.999, 8.543, 20.511], [4.344, 3.073, 18.831], [1.161, 6.94, 18.538], [0.025, 1.549, 20.706], [4.16, 6.795, 20.995], [2.43, 7.294, 15.493], [8.253, 4.828, 18.086], [8.993, 6.675, 18.821], [1.678, 3.157, 18.63], [-0.36, 0.216, 14.609], [6.504, 8.664, 13.015], [0.701, 1.117, 16.983], [1.651, 2.616, 11.788], [2.984, 0.759, 11.518], [7.728, 6.829, 13.981], [5.027, 1.434, 12.538], [8.484, 1.495, 13.358], [-0.533, 5.319, 14.245], [1.693, 4.617, 12.29], [1.494, 3.9, 15.283], [-0.389, 4.917, 16.86], [7.979, 2.655, 11.362]]}, "notes_on_the_results": {"known_limit": "Where our DFT code holds a lanthanide's 4f shell in the core, it uses pslibrary's PAW files with an added f projector. That projector was set by agreement with VASP, so a repeat in VASP isn't wholly independent. "}, "run_times": ["melt and quench of 2 cells with the learned potential PET-MAD, 64 runs (157 atoms): 1,991 to 5,179 s each on 4 vCPUs (AMD EPYC, Intel Xeon).", "r²SCAN relaxation in our DFT code, 126 runs (157 atoms): 367 to 2,082 s each on 16 vCPUs (AMD EPYC, Intel Xeon).", "HSE06 single point in our DFT code, 4 runs (157 atoms): 545 to 947 s each on 16 vCPUs (AMD EPYC)."]}